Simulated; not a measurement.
{"formula": "Sr2La4Mg2RuO12", "space_group": "P4/nmm", "property": "Bader charges", "method": {"name": "r²SCAN, with Bader's analysis of the density", "program": "our DFT code", "known_error": "In our tests on over 100 crystals, our DFT code's and VASP's mean charges of an element differed by 0.01 e in the median, and by about 0.3 e at most, in perchlorates, where our DFT code's match a calculation with all the electrons."}, "notes": ["Sites are numbered by element in the order of the structure's list, and are given only where an element's atoms differ by 0.05 e or more.", "A Bader charge is not an oxidation state: in a salt it's usually smaller, and in an alloy it also counts how the atoms share the space.", "Our own script averages the atoms' charges, and gives any maximum of the density on a bond between two like atoms of a non-metal or metalloid to those atoms.", "Electrons between the atoms, as in an electride, count as an atom's unless the density has a maximum there.", "The remaining notes are on the crystal's structure and ground state.", "Without a U, r²SCAN can turn an insulating oxide or halide with moments into a metal.", "r²SCAN can give a metal moments that are too large, or that the real one lacks, and can choose the wrong order."], "caution": "The crystal's structure or ground state is in some doubt; see the notes after the results.", "values": {"mean_charges_e": {"Sr": 1.59, "La": 2.1, "Mg": 1.74, "Ru": 1.82, "O": -1.4}, "charges_of_unlike_sites_e": {"O1": -1.49, "O2": -1.45, "O3": -1.45, "O4": -1.45, "O5": -1.32, "O6": -1.33, "O7": -1.17, "O8": -1.51, "O9": -1.51}, "mean_basin_volumes_Å3": {"Sr": 16.1, "La": 18.3, "Mg": 4.1, "Ru": 10.2, "O": 13.5}}, "structure": {"origin_choice": 2, "cell": {"a": 3.886, "c": 37.801}, "sites": [["Sr", "2c", 0.25, 0.25, 0.0348], ["Sr", "2c", 0.25, 0.25, 0.1321], ["La", "2c", 0.25, 0.25, 0.3715], ["La", "2c", 0.25, 0.25, 0.4625], ["La", "2c", 0.25, 0.25, 0.7035], ["La", "2c", 0.25, 0.25, 0.7948], ["Mg", "2c", 0.25, 0.25, 0.2505], ["Mg", "2c", 0.25, 0.25, 0.583], ["Ru", "2c", 0.25, 0.25, 0.916], ["O", "2c", 0.25, 0.25, 0.194], ["O", "2c", 0.25, 0.25, 0.3099], ["O", "2c", 0.25, 0.25, 0.5242], ["O", "2c", 0.25, 0.25, 0.6419], ["O", "2c", 0.25, 0.25, 0.861], ["O", "2c", 0.25, 0.25, 0.9703], ["O", "4f", 0.75, 0.25, 0.0835], ["O", "4f", 0.75, 0.25, 0.2509], ["O", "4f", 0.75, 0.25, 0.417]], "relaxed_in": "r²SCAN", "starting_structure": "a calculated one from the Materials Project"}, "ground_state": {"method": "r²SCAN", "program": "our DFT code", "energy_above_hull_meV_per_atom": 42, "magnetic_order": "ferromagnetic", "kind_of_order_is_decided_in_this_method": false}, "notes_on_the_results": {"notes": ["The remaining notes are on the crystal's structure and ground state.", "The crystal's relaxation began in space group C2/m with 42 atoms in the primitive cell, and ended within 0.03 Å of the higher symmetry of space group P4/nmm.", "The magnetic order is undecided, since the lowest states are too close to rank with confidence.", "The ground state leaves out spin–orbit coupling, which is strong on Ru, and can change or remove the moments, and with them the order and any gap."]}, "run_times": {"this_property": ["Our DFT code, r²SCAN single point with Bader charges (42 atoms, 270 k-points, spin-polarised): 8.9 min on 16 vCPUs (Intel Xeon)."]}}